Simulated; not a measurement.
{"formula": "C14H8O2", "space_group": "P2_1/c", "property": "electric field gradients and quadrupole couplings", "method": {"name": "r²SCAN+rVV10", "program": "dft", "known_error": "In our tests on 74 crystals, 83 quadrupole couplings of various elements lay typically 10% from the measured ones, and within 25% four times in five, though small ones can be far off."}, "notes": ["The gradients are for atoms at rest. Vzz is the tensor's principal value of largest size. A coupling is the size of eQVzz/h, for the isotope's tabulated quadrupole moment Q (Stone, IAEA, INDC(NDS)-0833, 2021). A site's number counts its element's sites in the structure's order.", "Our tests had no ²H. Where water or a CH₃, NH₃ or NH₄ group turns, a measured coupling is an average, and can be far smaller.", "The remaining notes are on the crystal's structure and ground state.", "In a crystal of molecules, the gap in r²SCAN+rVV10 was typically 35 to 45% narrower than by G₀W₀ in our tests."], "structure": {"cell": {"a": 8.788, "b": 3.775, "c": 15.507, "beta": 121.78}, "sites": [["C", "4e", 0.0134, 0.2288, 0.1116], ["C", "4e", 0.0572, 0.5615, 0.484], ["C", "4e", 0.1175, 0.6553, 0.865], ["C", "4e", 0.1968, 0.2299, 0.6737], ["C", "4e", 0.243, 0.5119, 0.55], ["C", "4e", 0.2922, 0.7101, 0.9307], ["C", "4e", 0.3124, 0.1513, 0.1427], ["H", "4e", 0.0772, 0.5221, 0.7944], ["H", "4e", 0.2518, 0.0995, 0.7466], ["H", "4e", 0.3976, 0.6312, 0.9185], ["H", "4e", 0.4559, 0.1882, 0.1909], ["O", "4e", 0.3607, 0.6285, 0.5228]], "relaxed_in": "r²SCAN+rVV10", "starting_structure": "a measured one from the Crystallography Open Database"}, "values": {"sites": {"C1": {"Vzz_1e21_V_per_m2": 2.15, "asymmetry": 0.35}, "C2": {"Vzz_1e21_V_per_m2": 2.41, "asymmetry": 0.21}, "C3": {"Vzz_1e21_V_per_m2": 1.75, "asymmetry": 0.45}, "C4": {"Vzz_1e21_V_per_m2": 2.18, "asymmetry": 0.12}, "C5": {"Vzz_1e21_V_per_m2": -3.54, "asymmetry": 0.62}, "C6": {"Vzz_1e21_V_per_m2": -3.81, "asymmetry": 0.47}, "C7": {"Vzz_1e21_V_per_m2": 1.67, "asymmetry": 0.21}, "H1": {"Vzz_1e21_V_per_m2": 2.92, "asymmetry": 0.08, "isotope": "2H", "quadrupole_coupling_size_MHz": 0.202, "highest_NQR_line_MHz": 0.155}, "H2": {"Vzz_1e21_V_per_m2": 2.86, "asymmetry": 0.08, "isotope": "2H", "quadrupole_coupling_size_MHz": 0.198, "highest_NQR_line_MHz": 0.152}, "H3": {"Vzz_1e21_V_per_m2": 2.87, "asymmetry": 0.11, "isotope": "2H", "quadrupole_coupling_size_MHz": 0.198, "highest_NQR_line_MHz": 0.154}, "H4": {"Vzz_1e21_V_per_m2": 2.89, "asymmetry": 0.08, "isotope": "2H", "quadrupole_coupling_size_MHz": 0.2, "highest_NQR_line_MHz": 0.154}, "O": {"Vzz_1e21_V_per_m2": 16.1, "asymmetry": 0.45, "Vzz_axis": "at 32° to its shortest bond (to C)", "isotope": "17O", "quadrupole_coupling_size_MHz": 9.99, "highest_NQR_line_MHz": 2.89}}}, "ground_state": {"method": "r²SCAN+rVV10", "program": "dft", "energy_above_hull_meV_per_atom": 253, "magnetic_order": "none"}, "notes_on_the_results": {"notes": ["By Löwdin's projections, O's p orbital along the axis of Vzz holds 1.26 electrons, and the two across it 1.71 each on average. These counts move charge from anions to cations, so they compare only between sites with like neighbours, and to about 0.03 electron. In our tests such counts followed large changes of a gradient, but not always those of about 10%.", "The remaining notes are on the crystal's structure and ground state.", "Its volume ends 8% smaller than in the measured structure from which it began. The calculation leaves out thermal and zero-point expansion.", "Another structure of this formula, one from the Materials Project in space group P2_1/c too, made of separate C₁₄H₈O₂ molecules whose atoms are bonded differently, lies 43 meV per atom below the crystal."]}, "run_times": {"this_property": ["r²SCAN+rVV10 single point with electric field gradients (48 atoms, 84 k-points): 13 s on 16 vCPUs (AMD EPYC).", "r²SCAN+rVV10 single point (48 atoms, 84 k-points): 19 s on 16 vCPUs (AMD EPYC).", "Together these used 8.5 vCPU-minutes."]}}